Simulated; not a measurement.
{"series": "Capture at the (+1/0) level of P on a cation's site, in several hosts", "what_changes": "the host", "about": "These values are gathered from the members' own records, and the series may have further members that aren't given here. A pair of members is compared in the methods that have both. The methods disagree on it if two put it in opposite orders, each by more than any stated margin, and it's otherwise too close to tell if one is within that margin. Signs are counted likewise. A percentage is null where the mean size is within the margin. Agreement between methods doesn't show that they're right.", "quantities": [{"quantity": "the level above the valence band, in eV", "methods_and_checks": ["DFT, in supercells of 120 to 224 sites, with the screened hybrid HSE06, r²SCAN with 1/ε∞ of exact exchange (DD-r²SCAN), the middle-range hybrid HISS and plain r²SCAN. Each has its own band edges and its own curves, along the line between the two charges' minima. A small v is a vacancy. HSE06's levels passed their lab check, missing 55 measured ones, mostly in Si, Ge and GaN, by 0.13 eV on average (10% of the gap), while HISS's and r²SCAN's failed it. HSE06's differences within a host missed by 0.14 eV, nearly their own mean size, its only three in oxides were about 0.4 eV too shallow, and no gate oxide or silicon nitride was checked."], "members": [{"member": "P_Ga in zinc-blende GaAs", "note": "Its own record has further notes. The search for starts, in HSE06 or r²SCAN, met a state well under its own lowest P_Ga(0), at this charge or another, in which the host had rearranged further or another defect had formed. That state wasn't taken as a start.", "HSE06": 0.99, "HISS": 1.23}, {"member": "P_In in zinc-blende InP", "note": "Its own record has further notes.", "HSE06": 1.12, "DD-r²SCAN": 1.16, "HISS": 1.32, "r²SCAN": 0.88}, {"member": "P_Ga in zinc-blende GaP", "note": "Its own record has further notes.", "HSE06": 1.23, "DD-r²SCAN": 1.29}, {"member": "P_Si in β-Si₃N₄", "note": "0 is never the stable charge.", "HSE06": 4.73, "DD-r²SCAN": 5.28, "HISS": 5.37, "r²SCAN": 4.01}, {"member": "P_Si in zircon, ZrSiO₄", "note": "0 is never the stable charge.", "HSE06": 5.96, "DD-r²SCAN": 6.58, "HISS": 6.54, "r²SCAN": 5.07}, {"member": "P_Si in orthorhombic Si₂N₂O", "note": "0 is never the stable charge.", "HSE06": 5.39, "DD-r²SCAN": 6.3, "HISS": 6.08, "r²SCAN": 4.61}, {"member": "P_Si in hafnon, HfSiO₄", "note": "0 is never the stable charge. Its own record has further notes.", "HSE06": 6.68, "DD-r²SCAN": 7.52, "HISS": 7.54, "r²SCAN": 5.7}, {"member": "P_Si in α-quartz SiO₂", "note": "0 is never the stable charge. Its own record has further notes.", "HSE06": 6.42, "DD-r²SCAN": 8.24, "HISS": 7.3, "r²SCAN": 5.4}, {"member": "P_Al in α-Al₂O₃", "note": "+1 is never the stable charge.", "HSE06": 4.38, "DD-r²SCAN": 5.55, "HISS": 5.06, "r²SCAN": 3.68}]}, {"quantity": "the mean of the two charges' relaxation energies, in eV", "methods_and_checks": ["DFT, in supercells of 120 to 224 sites, with the screened hybrid HSE06, r²SCAN with 1/ε∞ of exact exchange (DD-r²SCAN), the middle-range hybrid HISS and plain r²SCAN. Each has its own band edges and its own curves, along the line between the two charges' minima. A small v is a vacancy. These missed their lab check: 20 in HSE06, mostly in GaN, were too large by 0.17 eV on average (53% of their mean), as an offset and not a factor, though changes within a host were good to 28%."], "members": [{"member": "P_Ga in zinc-blende GaAs", "note": "Its own record has further notes."}, {"member": "P_In in zinc-blende InP", "note": "Its own record has further notes.", "DD-r²SCAN": 0.21, "HISS": 0.25, "r²SCAN": 0.19}, {"member": "P_Ga in zinc-blende GaP", "note": "Its own record has further notes. HSE06's, DD-r²SCAN's and r²SCAN's rest on an extended curve.", "HSE06": 0.89, "DD-r²SCAN": 0.86, "HISS": 0.93, "r²SCAN": 0.78}, {"member": "P_Si in β-Si₃N₄", "note": "0 is never the stable charge. HSE06's, HISS's and r²SCAN's rest on an extended curve.", "HSE06": 1.57, "DD-r²SCAN": 1.64, "HISS": 1.76, "r²SCAN": 1.57}, {"member": "P_Si in zircon, ZrSiO₄", "note": "0 is never the stable charge. HSE06's, DD-r²SCAN's and r²SCAN's rest on an extended curve.", "HSE06": 0.8, "HISS": 0.93, "r²SCAN": 0.36}, {"member": "P_Si in orthorhombic Si₂N₂O", "note": "0 is never the stable charge. HSE06's, DD-r²SCAN's, HISS's and r²SCAN's rest on an extended curve.", "DD-r²SCAN": 2.74}, {"member": "P_Si in hafnon, HfSiO₄", "note": "0 is never the stable charge. Its own record has further notes. HSE06's, DD-r²SCAN's, HISS's and r²SCAN's rest on an extended curve.", "HSE06": 3.07, "r²SCAN": 2.83}, {"member": "P_Si in α-quartz SiO₂", "note": "0 is never the stable charge. Its own record has further notes. HSE06's, DD-r²SCAN's, HISS's and r²SCAN's rest on an extended curve."}, {"member": "P_Al in α-Al₂O₃", "note": "+1 is never the stable charge.", "HSE06": 1.77, "DD-r²SCAN": 1.9, "HISS": 1.9, "r²SCAN": 1.72}]}, {"quantity": "the classical barrier to capturing an electron, in eV, where the level is in the gap and the curves give one under 2.5", "methods_and_checks": ["DFT, in supercells of 120 to 224 sites, with the screened hybrid HSE06, r²SCAN with 1/ε∞ of exact exchange (DD-r²SCAN), the middle-range hybrid HISS and plain r²SCAN. Each has its own band edges and its own curves, along the line between the two charges' minima. A small v is a vacancy. These missed their lab check: half of 16 in HSE06 were 0.12 to 2.3 eV where the measured activation energy is under 0.09, so a high one doesn't show that the real capture is slow."], "members": [{"member": "P_Ga in zinc-blende GaAs", "note": "Its own record has further notes. HISS's rests on an extended curve.", "r²SCAN": 0.03}, {"member": "P_In in zinc-blende InP", "note": "Its own record has further notes. HISS's rests on an extended curve.", "HSE06": 0.0, "DD-r²SCAN": 0.02, "HISS": 0.03, "r²SCAN": 0.0}, {"member": "P_Ga in zinc-blende GaP", "note": "Its own record has further notes. HSE06's is not found, as the level stops moving."}, {"member": "P_Si in β-Si₃N₄", "note": "0 is never the stable charge. HSE06's, DD-r²SCAN's, HISS's and r²SCAN's rest on an extended curve.", "HSE06": 0.01, "DD-r²SCAN": 0.01, "HISS": 0.01, "r²SCAN": 0.01}, {"member": "P_Si in zircon, ZrSiO₄", "note": "0 is never the stable charge. HSE06's, DD-r²SCAN's, HISS's and r²SCAN's rest on an extended curve.", "HSE06": 0.02, "DD-r²SCAN": 0.02, "HISS": 0.0, "r²SCAN": 0.02}, {"member": "P_Si in orthorhombic Si₂N₂O", "note": "0 is never the stable charge. HSE06's, DD-r²SCAN's, HISS's and r²SCAN's rest on an extended curve.", "DD-r²SCAN": 0.08}, {"member": "P_Si in hafnon, HfSiO₄", "note": "0 is never the stable charge. Its own record has further notes. HSE06's, DD-r²SCAN's, HISS's and r²SCAN's rest on an extended curve."}, {"member": "P_Si in α-quartz SiO₂", "note": "0 is never the stable charge. Its own record has further notes. HSE06's, DD-r²SCAN's, HISS's and r²SCAN's rest on an extended curve."}, {"member": "P_Al in α-Al₂O₃", "note": "+1 is never the stable charge. DD-r²SCAN's rests on an extended curve."}]}, {"quantity": "the classical barrier to capturing a hole, in eV, where the level is in the gap and the curves give one under 2.5", "methods_and_checks": ["DFT, in supercells of 120 to 224 sites, with the screened hybrid HSE06, r²SCAN with 1/ε∞ of exact exchange (DD-r²SCAN), the middle-range hybrid HISS and plain r²SCAN. Each has its own band edges and its own curves, along the line between the two charges' minima. A small v is a vacancy. These missed their lab check: half of 16 in HSE06 were 0.12 to 2.3 eV where the measured activation energy is under 0.09, so a high one doesn't show that the real capture is slow."], "members": [{"member": "P_Ga in zinc-blende GaAs", "note": "Its own record has further notes."}, {"member": "P_In in zinc-blende InP", "note": "Its own record has further notes."}, {"member": "P_Ga in zinc-blende GaP", "note": "Its own record has further notes. HSE06's, DD-r²SCAN's and HISS's rest on an extended curve.", "HSE06": 0.02, "DD-r²SCAN": 0.01, "HISS": 0.0, "r²SCAN": 0.06}, {"member": "P_Si in β-Si₃N₄", "note": "0 is never the stable charge."}, {"member": "P_Si in zircon, ZrSiO₄", "note": "0 is never the stable charge. HSE06's is over 2.5."}, {"member": "P_Si in orthorhombic Si₂N₂O", "note": "0 is never the stable charge."}, {"member": "P_Si in hafnon, HfSiO₄", "note": "0 is never the stable charge. Its own record has further notes."}, {"member": "P_Si in α-quartz SiO₂", "note": "0 is never the stable charge. Its own record has further notes."}, {"member": "P_Al in α-Al₂O₃", "note": "+1 is never the stable charge."}]}]}